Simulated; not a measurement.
{"formula": "Na2Fe3Cl8", "space_group": "R-3", "property": "magnetic ground state among collinear orders", "method": {"name": "r²SCAN+U (U = 2.5 eV on Fe)", "program": "dft", "known_error": "On oxides and halides with a U in our tests, it told rightly whether a magnet has a net moment or is an antiferromagnet in 158 of 184, missed measured ordered moments by 0.3 μB on average, and gave an order to 10 of 11 that really have none. Its competing phases and elements may have used any of our builds. Put on one zero, their energies agreed within 0.13 meV per atom in nine of ten, but about one magnetic run in fifty ended in another state."}, "notes": ["The moments are spins alone, and a site's is that within a sphere whose radius is about 0.4 of its atom's shortest bond.", "A label such as Cl1 counts that element's sites, in the structure's order.", "In our tests on five chlorides and bromides, the gap in r²SCAN with a U was up to 1.5 eV too narrow.", "With a U, an order of the d orbitals can distort a crystal far more than it really does."], "caution": "Some of these results are doubtful; see the notes after them.", "values": {"magnetic_order": "antiferromagnetic", "kind_of_order_is_decided_in_this_method": false, "net_moment_μB_per_formula_unit": 0.0, "site_moments_μB": {"Fe": [3.62, -3.62], "Cl1": [0.08, -0.08], "Cl2": [0.06, -0.06]}, "list_of_orders": [{"order": "the ground state's order (spins opposed in none of the Fe–Fe pairs at 3.66 Å, none at 6.34 Å and all at 6.84 Å)", "energy_meV_per_magnetic_atom": -0.3}, {"order": "parallel spins", "energy_meV_per_magnetic_atom": 0}, {"order": "spins opposed in 1/3 of the Fe–Fe pairs at 3.66 Å, 2/3 at 6.34 Å and 2/3 at 6.84 Å", "energy_meV_per_magnetic_atom": 0.5}, {"order": "spins opposed in 2/3 of the Fe–Fe pairs at 3.66 Å, 1/3 at 6.34 Å and 2/3 at 6.84 Å", "energy_meV_per_magnetic_atom": 1.8}]}, "structure": {"cell": {"a": 7.317, "c": 19.52}, "sites": [["Na", "6c", 0, 0, 0.3411], ["Fe", "9d", 0.5, 0, 0.5], ["Cl", "6c", 0, 0, 0.096], ["Cl", "18f", 0.0158, 0.5004, 0.905]], "relaxed_in": "r²SCAN+U (U = 2.5 eV on Fe)", "starting_structure": "a calculated one, made by putting other elements into a structure from the Materials Project or the Crystallography Open Database and relaxing it with the learned potential PET-OMat"}, "ground_state": {"method": "r²SCAN+U", "program": "dft", "energy_above_hull_meV_per_atom": 0}, "notes_on_the_results": {"notes": ["By their coarse meshes of k-points, the list's energies can be several meV off.", "The crystal's relaxation began in space group R-3m with 13 atoms in the primitive cell, and didn't keep that symmetry.", "The magnetic order is undecided, since the lowest states are too close to rank with confidence. One of them has a net moment of 12.0 μB per formula unit, and the values are for another. Spins are parallel out to 6.34 Å, and opposed in all of the Fe–Fe pairs at 6.84 Å and in none at 7.32 Å. The spins form alternating (001) layers, 6.5 Å apart.", "This is the lowest state found from eight collinear starts. The list's distances and energies, per Fe, are from rougher runs with fewer k-points, on the structure relaxed from parallel spins. With the full k-points, and relaxed only where that promised a gain, this state lies 0.3 meV per Fe below parallel spins. Relaxing this order promised next to no gain, so its structure is the one to which the parallel start relaxed. The list leaves out further states, from +1.9 up.", "The electrons with a U may settle in several states, and this is the lowest that a search found in this cell. The orbitals with a U have less symmetry than the starting structure, and the atoms were free to follow."]}}